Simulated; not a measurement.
{"formula": "Y4O(NO3)(OH)9", "space_group": "P2_1", "property": "band gap", "method": {"name": "HSE06, without phonons or spin–orbit coupling, but for the values that name the coupling", "program": "dft", "known_error": "In our tests on crystals other than halides to which it gave 4 to 6 eV, HSE06 missed 14 measured band gaps by 0.4 eV on average, nearly always too narrow, and 28 edges of absorption by as much, either way."}, "notes": ["The nitrate ion also absorbs light near 4.1 eV, by an excitation within the ion, which a band gap leaves out (in water at 303 nm: Holliman et al., 2017, Sci. Rep. 7, 11105).", "HSE06's band edges were sought on its k-mesh, at points where the ground state's bands lie at or near their edges, and where its own levels pointed to a narrower gap. So a place that symmetry doesn't fix is usually taken from those bands, and is only rough.", "Coordinates of k are in the reciprocal axes of the conventional cell."], "structure": {"cell": {"a": 3.623, "b": 16.411, "c": 9.362, "beta": 101.37}, "sites": [["N", "2a", 0.1955, 0.0006, 0.2542], ["H", "2a", 0.0199, 0.4784, 0.0657], ["H", "2a", 0.0708, 0.1593, 0.1454], ["H", "2a", 0.0871, 0.8501, 0.1667], ["H", "2a", 0.2945, 0.548, 0.5135], ["H", "2a", 0.3169, 0.3582, 0.5963], ["H", "2a", 0.2755, 0.9095, 0.5248], ["H", "2a", 0.36, 0.6868, 0.7045], ["H", "2a", 0.4786, 0.893, 0.9458], ["H", "2a", 0.6354, 0.0596, 0.0452], ["Y", "2a", 0.1325, 0.3297, 0.273], ["Y", "2a", 0.2069, 0.722, 0.4003], ["Y", "2a", 0.368, 0.0399, 0.7328], ["Y", "2a", 0.4704, 0.2272, 0.9466], ["O", "2a", 0.0502, 0.2135, 0.1034], ["O", "2a", 0.0224, 0.9624, 0.1449], ["O", "2a", 0.1202, 0.0733, 0.2736], ["O", "2a", 0.0811, 0.47, 0.1699], ["O", "2a", 0.0939, 0.791, 0.175], ["O", "2a", 0.2116, 0.5764, 0.422], ["O", "2a", 0.259, 0.3105, 0.5355], ["O", "2a", 0.3275, 0.7367, 0.6497], ["O", "2a", 0.3174, 0.9104, 0.6294], ["O", "2a", 0.351, 0.1753, 0.7194], ["O", "2a", 0.443, 0.9649, 0.3454], ["O", "2a", 0.4967, 0.0899, 0.964], ["O", "2a", 0.4547, 0.8399, 0.9019]], "relaxed_in": "r²SCAN", "starting_structure": "a calculated one from the Materials Project"}, "values": {"band_gap_eV": 5.28, "gap_type": "indirect", "valence_top_at": "zone-boundary point k = (0, 0, 0.5)", "conduction_bottom_at": "zone-boundary point k = (0.5, 0, −0.5)", "least_direct_gap_eV": 5.37, "least_direct_gap_at": "near k = (0.28, 0, −0.33)", "band_gap_with_spin_orbit_eV": 5.28}, "ground_state": {"method": "r²SCAN", "program": "dft", "energy_above_hull_meV_per_atom": 0, "band_gap_eV": 3.95, "magnetic_order": "none"}, "notes_on_the_results": {"notes": ["Spin–orbit coupling doesn't change the gap in r²SCAN on this structure, and so is taken not to change HSE06's."]}, "run_times": {"this_property": ["HSE06 single point with band energies (54 atoms, 10 k-points, bands at 7 k-points): 53 s on 16 vCPUs (AMD EPYC).", "r²SCAN+SOC single point with band energies (54 atoms, 20 k-points, with a search for the band edges over many further k-points): 3.0 min on 16 vCPUs (AMD EPYC).", "Together these used 61 vCPU-minutes.", "Of these, the runs added for a study of the band edges with spin–orbit coupling (methods run: r²SCAN+SOC) used 47 vCPU-minutes.", "A calculation may also rest on runs that weren't added for it."]}}